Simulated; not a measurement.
{"material": "amorphous SiO₂/largely crystalline HfO₂ with an oxide layer of 75% Ho and 25% U", "family": "dipole layers between amorphous silica and largely crystalline hafnia", "design": {"dopant": "U", "codopant": "Ho", "share": 75}, "added_cations_1e14_per_cm2": {"Ho": 5.44, "U": 1.81}, "method": "Learned potentials made this structure. NEP89 quenched the two films, and PET-MAD relaxed them, and then, with every mass set to 25 u, melted the middle of the stack at 5000 K, held it at 3200 K for 4.5 ps, cooled it to 1400 K in 9 ps and then to 100 K, and relaxed it. r²SCAN in our DFT code at 500 eV (PAW, Γ point, dipole correction) then relaxed it for up to 12 steps, towards 0.12 eV/Å. Atoms tagged 0 stayed where the potentials put them, and those tagged 2 moved as one body. The undoped stacks' and crystalline oxides' values were calculated beforehand in our DFT code, with the same PAW files. A threshold shift is the vacuum step of a blank, which is the same stack with a layer of HfO₂, less this stack's. The learned potential is poor for open 4f shells, so it melted Y in place of Ho, and only the DFT relaxation tells the two apart. There Ho is trivalent, with its 4f electrons held in the core, so their levels are left out of the gap.", "check_against_measurements": "This method missed its check: for six elements, differences between mean shifts were 0.32 V off, where 0.25 was allowed and predicting no change gives 0.44. That supports a large change's direction, and not its size. The other quantities are unchecked. No measured shift was compared for Ho. No measured shift was compared for U.", "limits": "There is no silicon channel, gate metal or fixed charge, and the layer was put at the interface by hand. The potentials have no explicit long-range electrostatics. PET-MAD's energies favour large dipoles more than r²SCAN's do, so it probably exaggerates differences between layers. The slab's free faces can set its gap. The melt's height is fixed by an assumed volume for each oxide, which the added thickness mostly repeats.", "note": "This is one small glass. Its step scatters from glass to glass by 0.6 to 1.2 V, depending on the layer, so only the mean of many is a prediction. A state's shares are as our DFT code divides it among the atoms, and another division would give other shares.", "caution": "Some of these results are doubtful; see the notes after them.", "zero_of_the_shifts": "The blank only adds HfO₂ to HfO₂, which should shift nothing, yet its vacuum step lies 0.26 ± 0.05 V from that of the stack with no layer, for an unknown cause. So the zero of these shifts is unsure by about that much, and those from the blank were mostly more negative than the measured ones. This layer's mean shift is negative from the blank and positive from the stack with no layer, so the calculation doesn't show which way it moves a threshold.", "threshold_shift_of_all_cells_V": {"mean": -0.225, "standard_error": 0.073, "cells": 126, "mean_from_the_stack_with_no_layer": 0.042}, "r2SCAN": {"vacuum_step_hafnia_less_silica_eV": -1.449, "slab_gap_eV": 1.079, "highest_filled_state_shares": {"Si": 0.0, "O": 0.94, "Hf": 0.06, "Ho": 0.0, "U": 0.0}, "lowest_empty_state_shares": {"Si": 0.0, "O": 0.08, "Hf": 0.0, "Ho": 0.0, "U": 0.92}, "threshold_shift_V": -0.245, "largest_force_left_eV_per_angstrom": 0.097, "dopants": {"Ho": {"effective_coordination_number": 5.43, "oxygen_bond_angstrom": 2.262, "share_of_its_oxygens_on_Si": 0.58, "share_of_its_oxygens_on_Hf": 0.38}, "U": {"effective_coordination_number": 5.12, "oxygen_bond_angstrom": 2.035, "share_of_its_oxygens_on_Si": 0.4, "share_of_its_oxygens_on_Hf": 0.1}}, "Si_O_Si_bridges": 37, "oxygens_on_one_Si": 22, "O_O_bonds": 0}, "structure_from_the_learned_potentials": {"cell_angstrom": [10.5, 10.5, 30.0], "elements": "Si O O O O O Si O O O O O Si Si O Si O O O Si O O O Si O Si Si Si O O Si Si O Si Si Si O O O Si Si O Si O O Si O O O O O Si O Si O O O O Si O Si O Si O O O O O O O O O O O O O O O Hf Hf O O O O O Hf Hf Hf Hf O O O O O O O Hf O Hf Hf O Hf O Hf Hf O O O O O Hf O O O O O O Hf O O O Hf O O Hf Hf O Hf O O Hf O Hf Hf O Hf O O O O O O Hf Hf Ho O O O O O U O O Ho Ho O O O O Ho Ho O O Ho O O U", "tags": "11011111001111111000010010000111011000100000100000101010101000101110011111122212122121211121221121222221222111211212211212111112221221221112221111111111111111111111111", "positions_angstrom": [[3.448, 2.26, 11.605], [4.903, 2.951, 11.558], [5.498, 1.942, 8.034], [6.1, 7.628, 12.136], [10.234, 1.794, 10.467], [3.86, 7.373, 10.397], [2.535, 6.715, 9.719], [2.448, 6.807, 18.324], [8.62, 5.064, 6.934], [3.021, 6.167, 8.24], [2.42, 3.449, 12.042], [8.173, 6.353, 13.752], [5.116, 8.26, 10.973], [8.402, 9.745, 16.531], [6.219, 1.484, 15.697], [6.549, 5.136, 16.704], [7.431, 2.199, 11.696], [2.45, 4.68, 6.031], [6.457, 4.384, 8.263], [3.416, 8.642, 6.495], [3.221, 0.674, 7.674], [8.345, 5.857, 9.392], [1.993, 8.897, 7.291], [6.089, 3.212, 7.212], [1.004, 5.451, 13.368], [8.752, 9.887, 7.556], [2.376, 6.126, 6.726], [6.188, 8.374, 8.046], [5.011, 3.895, 6.208], [4.402, 9.514, 11.718], [6.971, 2.664, 15.001], [3.693, 10.043, 13.088], [9.232, 0.253, 6.257], [6.332, 3.286, 12.141], [2.242, 5.062, 12.328], [0.744, 7.982, 7.818], [3.233, 3.182, 8.027], [9.786, 8.64, 7.729], [1.208, 7.622, 9.358], [7.53, 5.58, 8.05], [8.826, 3.444, 6.836], [0.48, 1.343, 7.874], [0.002, 1.269, 6.315], [3.533, 9.895, 5.465], [1.961, 5.661, 10.822], [3.462, 3.5, 6.428], [7.404, 2.807, 6.364], [4.726, 8.61, 7.428], [8.807, 0.345, 8.876], [3.287, 2.171, 5.521], [8.194, 2.4, 18.356], [3.953, 1.818, 8.576], [1.472, 1.185, 17.051], [2.821, 0.724, 6.068], [3.266, 1.085, 12.697], [9.991, 2.781, 5.908], [5.388, 4.827, 17.812], [9.069, 2.975, 8.378], [9.245, 6.821, 17.114], [6.768, 6.92, 7.628], [9.789, 1.638, 8.935], [0.836, 6.633, 6.888], [2.426, 10.453, 17.592], [7.237, 9.408, 7.382], [4.713, 10.089, 14.342], [3.445, 1.625, 10.097], [2.253, 10.366, 19.224], [3.229, 7.18, 5.814], [1.272, 0.677, 5.554], [6.722, 4.804, 11.79], [7.471, 9.292, 15.238], [6.043, 8.606, 9.666], [3.692, 5.19, 20.909], [2.799, 3.747, 18.915], [4.892, 8.283, 16.623], [10.24, 5.36, 24.486], [2.183, 5.366, 24.525], [7.751, 3.618, 22.717], [4.198, 6.59, 17.253], [1.035, 0.11, 24.106], [2.045, 9.302, 16.513], [10.277, 3.61, 22.529], [2.184, 8.859, 24.525], [8.41, 1.824, 20.908], [4.984, 5.372, 24.467], [0.377, 10.302, 20.471], [3.615, 8.865, 22.991], [8.442, 3.624, 20.059], [5.473, 10.106, 16.156], [7.731, 7.254, 19.824], [4.986, 1.871, 24.469], [1.154, 5.612, 20.438], [10.277, 7.112, 22.529], [5.026, 7.117, 22.508], [3.632, 2.043, 20.835], [1.041, 8.306, 20.336], [8.868, 5.368, 23.013], [4.748, 7.049, 19.269], [8.867, 1.868, 23.013], [1.035, 7.112, 24.108], [7.753, 7.12, 22.718], [6.276, 0.12, 24.1], [4.985, 8.869, 24.465], [6.045, 7.747, 20.514], [1.036, 3.611, 24.108], [2.497, 0.112, 22.707], [5.025, 3.615, 22.512], [2.381, 9.226, 13.616], [9.138, 8.425, 17.095], [4.085, 0.227, 17.673], [6.277, 3.619, 24.1], [10.261, 6.276, 15.94], [6.138, 9.713, 20.043], [7.425, 5.37, 24.53], [7.797, 6.096, 17.114], [2.499, 3.615, 22.71], [10.24, 8.868, 24.485], [2.678, 7.025, 20.238], [5.628, 5.91, 15.613], [2.186, 1.861, 24.525], [10.275, 8.605, 14.385], [6.277, 7.119, 24.097], [9.038, 5.306, 20.972], [5.723, 1.678, 19.485], [9.784, 7.103, 20.368], [1.611, 3.526, 20.542], [3.768, 8.845, 20.897], [3.616, 1.864, 22.993], [7.427, 1.871, 24.535], [7.749, 0.121, 22.719], [7.551, 0.662, 19.415], [7.424, 8.871, 24.531], [3.615, 5.367, 22.993], [4.267, 0.237, 19.992], [2.496, 7.115, 22.706], [8.867, 8.87, 23.011], [9.174, 9.034, 20.937], [6.607, 4.256, 20.107], [9.684, 0.338, 18.962], [5.024, 0.118, 22.512], [10.244, 1.862, 24.481], [10.275, 0.108, 22.526], [4.774, 3.652, 19.89], [10.104, 2.01, 17.628], [8.742, 5.65, 11.366], [2.699, 5.928, 16.039], [7.22, 10.22, 17.551], [0.417, 1.491, 13.462], [0.969, 1.693, 20.795], [7.346, 3.909, 15.998], [9.349, 1.833, 12.402], [9.468, 0.423, 16.212], [9.258, 7.748, 11.772], [1.681, 7.204, 14.656], [0.876, 10.447, 14.996], [9.561, 3.876, 12.428], [10.036, 6.392, 18.447], [10.495, 3.486, 19.106], [8.699, 10.3, 12.748], [5.631, 5.906, 13.435], [9.676, 4.535, 14.618], [0.005, 3.515, 16.361], [3.514, 5.799, 13.022], [1.235, 5.042, 17.695], [6.092, 3.39, 13.787], [8.445, 2.435, 14.348], [8.454, 8.402, 13.374]]}, "structure_after_r2SCAN": {"cell_angstrom": [10.5, 10.5, 30.0], "elements": "Si O O O O O Si O O O O O Si Si O Si O O O Si O O O Si O Si Si Si O O Si Si O Si Si Si O O O Si Si O Si O O Si O O O O O Si O Si O O O O Si O Si O Si O O O O O O O O O O O O O O O Hf Hf O O O O O Hf Hf Hf Hf O O O O O O O Hf O Hf Hf O Hf O Hf Hf O O O O O Hf O O O O O O Hf O O O Hf O O Hf Hf O Hf O O Hf O Hf Hf O Hf O O O O O O Hf Hf Ho O O O O O U O O Ho Ho O O O O Ho Ho O O Ho O O U", "tags": "11011111001111111000010010000111011000100000100000101010101000101110011111122212122121211121221121222221222111211212211212111112221221221112221111111111111111111111111", "positions_angstrom": [[3.616, 2.272, 11.602], [5.062, 2.995, 11.517], [5.498, 1.942, 8.034], [6.141, 7.6, 12.074], [10.36, 1.815, 10.417], [3.871, 7.433, 10.385], [2.564, 6.749, 9.696], [2.891, 6.841, 18.096], [8.62, 5.064, 6.934], [3.021, 6.167, 8.24], [2.577, 3.451, 12.008], [8.474, 6.388, 13.534], [5.179, 8.268, 10.927], [8.845, 9.786, 16.319], [6.481, 1.589, 15.653], [6.985, 5.239, 16.464], [7.605, 2.16, 11.578], [2.45, 4.68, 6.031], [6.457, 4.384, 8.263], [3.416, 8.642, 6.495], [3.221, 0.674, 7.674], [8.374, 5.858, 9.371], [1.993, 8.897, 7.291], [6.089, 3.212, 7.212], [1.173, 5.452, 13.279], [8.752, 9.887, 7.556], [2.376, 6.126, 6.726], [6.188, 8.374, 8.046], [5.011, 3.895, 6.208], [4.591, 9.615, 11.596], [7.253, 2.704, 14.889], [3.983, 10.079, 13.021], [9.232, 0.253, 6.257], [6.536, 3.278, 12.027], [2.383, 5.056, 12.242], [0.744, 7.982, 7.818], [3.233, 3.182, 8.027], [9.786, 8.64, 7.729], [1.22, 7.634, 9.361], [7.53, 5.58, 8.05], [8.826, 3.444, 6.836], [0.48, 1.343, 7.874], [0.002, 1.269, 6.315], [3.533, 9.895, 5.465], [2.022, 5.642, 10.758], [3.462, 3.5, 6.428], [7.404, 2.807, 6.364], [4.726, 8.61, 7.428], [8.807, 0.345, 8.876], [3.287, 2.171, 5.521], [8.67, 2.436, 18.104], [3.953, 1.818, 8.576], [1.915, 1.186, 16.78], [2.821, 0.724, 6.068], [3.479, 1.124, 12.735], [9.991, 2.781, 5.908], [5.837, 4.883, 17.557], [9.069, 2.975, 8.378], [9.704, 6.882, 16.889], [6.768, 6.92, 7.628], [9.789, 1.638, 8.935], [0.836, 6.633, 6.888], [2.846, 10.458, 17.366], [7.237, 9.408, 7.382], [5.089, 10.133, 14.189], [3.535, 1.618, 10.117], [2.7, 10.406, 18.996], [3.229, 7.18, 5.814], [1.272, 0.677, 5.554], [6.959, 4.789, 11.687], [7.88, 9.326, 15.041], [6.109, 8.597, 9.645], [4.198, 5.214, 20.642], [3.278, 3.792, 18.644], [5.309, 8.323, 16.426], [10.772, 5.397, 24.218], [2.715, 5.402, 24.257], [8.283, 3.654, 22.449], [4.62, 6.629, 17.039], [1.567, 0.147, 23.838], [2.424, 9.277, 16.336], [10.809, 3.646, 22.261], [2.716, 8.896, 24.257], [8.902, 1.864, 20.646], [5.516, 5.408, 24.199], [0.863, 10.334, 20.211], [4.147, 8.901, 22.723], [8.936, 3.666, 19.806], [5.889, 10.137, 15.99], [8.221, 7.299, 19.526], [5.518, 1.908, 24.201], [1.647, 5.631, 20.156], [10.809, 7.148, 22.261], [5.558, 7.153, 22.241], [4.113, 2.095, 20.568], [1.531, 8.333, 20.08], [9.4, 5.404, 22.745], [5.226, 7.072, 19.023], [9.399, 1.904, 22.745], [1.567, 7.149, 23.84], [8.285, 7.156, 22.45], [6.808, 0.156, 23.833], [5.517, 8.906, 24.197], [6.547, 7.77, 20.248], [1.568, 3.648, 23.84], [3.029, 0.148, 22.439], [5.557, 3.652, 22.244], [2.719, 9.193, 13.534], [9.61, 8.483, 16.872], [4.501, 0.239, 17.443], [6.809, 3.655, 23.832], [10.677, 6.329, 15.695], [6.615, 9.738, 19.775], [7.957, 5.406, 24.262], [8.246, 6.183, 16.834], [3.031, 3.652, 22.442], [10.772, 8.905, 24.217], [3.164, 7.064, 20.0], [6.057, 5.999, 15.373], [2.719, 1.898, 24.257], [10.547, 8.647, 14.133], [6.809, 7.156, 23.83], [9.532, 5.347, 20.703], [6.199, 1.696, 19.23], [10.272, 7.141, 20.111], [2.117, 3.55, 20.31], [4.267, 8.882, 20.627], [4.148, 1.901, 22.725], [7.96, 1.908, 24.267], [8.281, 0.158, 22.451], [8.024, 0.688, 19.199], [7.957, 8.907, 24.263], [4.147, 5.403, 22.725], [4.744, 0.27, 19.753], [3.028, 7.151, 22.438], [9.399, 8.907, 22.744], [9.659, 9.084, 20.661], [7.103, 4.284, 19.79], [10.165, 0.38, 18.705], [5.556, 0.154, 22.244], [10.777, 1.898, 24.214], [10.807, 0.145, 22.258], [5.259, 3.688, 19.611], [10.567, 2.053, 17.409], [8.98, 5.62, 11.275], [3.115, 5.948, 15.821], [7.669, 10.259, 17.331], [0.632, 1.427, 13.28], [1.448, 1.73, 20.527], [7.765, 4.0, 15.756], [9.516, 1.799, 12.329], [9.894, 0.46, 15.971], [9.411, 7.762, 11.554], [2.014, 7.172, 14.492], [1.257, 10.43, 14.821], [9.753, 3.841, 12.357], [10.508, 6.413, 18.195], [10.985, 3.518, 18.853], [8.86, 10.266, 12.514], [5.772, 5.86, 13.26], [9.971, 4.55, 14.516], [0.441, 3.556, 16.125], [3.652, 5.827, 12.902], [1.708, 5.061, 17.507], [6.355, 3.387, 13.677], [8.709, 2.348, 14.251], [8.702, 8.4, 13.193]]}, "notes_on_the_results": {"known_limit": "Where our DFT code holds a lanthanide's 4f shell in the core, it uses pslibrary's PAW files with an added f projector. That projector was set by agreement with VASP, so a repeat in VASP isn't wholly independent. "}, "run_times": ["melt and quench of 2 cells with the learned potential PET-MAD, 64 runs (167 atoms): 2,405 to 5,706 s each on 4 vCPUs (AMD EPYC, Intel Xeon).", "r²SCAN relaxation in our DFT code, 128 runs (167 atoms): 357 to 2,439 s each on 16 vCPUs (AMD EPYC, Intel Xeon).", "HSE06 single point in our DFT code, 4 runs (167 atoms): 671 to 1,507 s each on 16 vCPUs (AMD EPYC, Intel Xeon)."]}